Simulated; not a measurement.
{"formula": "HfZrTiNi2Pd2As4", "space_group": "Pm", "property": "relaxed structure and formation energy", "method": {"name": "r²SCAN", "program": "dft", "known_error": "On compounds other than oxides and halides in our tests, it missed measured formation enthalpies by 0.06 eV per atom and volumes by 1.6% on average. Its competing phases and elements may have used any of our builds. Put on one zero, their energies agreed within 0.13 meV per atom in nine of ten, but about one magnetic run in fifty ended in another state."}, "notes": ["A learned potential took the relaxation's first steps, and DFT finished it. No distortion of lower symmetry was looked for, except any that an order of spins or orbitals brings, so the crystal may be unstable against one.", "The values with spin–orbit coupling rest on a further run, with no atom moved. All the others leave it out.", "The hull is built from a list of measured and predicted phases of these elements, in the same method. Most of those were relaxed by a learned potential and then loosely by DFT, which in a few left the potential's cell as it was.", "In our tests the cohesive energies of 22 transition metals missed by 0.4 eV per atom on average, and a compound carries its elements' errors in proportion.", "The states at the Fermi level are averaged over about 0.1 eV.", "A label such as Ni1 counts that element's sites, in the structure's order.", "The formation energy is relative to hcp Hf, ω-Zr (lower in r²SCAN than its usual form), ω-Ti (lower in r²SCAN than its usual form), ferromagnetic fcc Ni, fcc Pd (ferromagnetic in r²SCAN, unlike the real metal; the moments lower that metal by about 10 meV per Pd atom) and black As (not its usual form).", "Our list of phases has no other structure of this formula, so none was compared."], "values": {"formation_energy_eV_per_atom": -0.816, "energy_above_hull_meV_per_atom": 27, "cohesive_energy_eV_per_atom": 4.97, "band_gap_eV": 0.0, "states_at_fermi_level_per_eV_per_atom": 0.16, "unenhanced_sommerfeld_coefficient_mJ_per_K2_per_mol_of_atoms": 0.38, "density_g_per_cm3": 8.64, "volume_Å3_per_atom": 16.56, "magnetic_order": "none", "formation_energy_with_spin_orbit_eV_per_atom": -0.814, "band_gap_with_spin_orbit_eV": 0.0, "states_at_fermi_level_with_spin_orbit_per_eV_per_atom": 0.16, "dimensions_of_bonding": 3, "is_polar": true, "nearest_neighbours_Å": {"Ni–As": 2.33, "Pd–As": 2.53, "Ti–As": 2.66, "Zr–As": 2.67, "Hf–As": 2.7}, "neighbours": {"Hf": "5 As (1 at 2.70, 2 at 2.74 and 2 at 2.83 Å), 3 Pd (2 at 2.86 and 1 at 2.89 Å), 3 Ni (2 at 3.00 and 1 at 3.02 Å) and 2 Ti at 3.34 Å", "Zr": "5 As (2 at 2.67, 1 at 2.68 and 2 at 2.81 Å), 3 Ni (1 at 2.87 and 2 at 2.93 Å), 3 Pd (2 at 2.94 and 1 at 3.17 Å) and 2 Ti at 3.31 and 3.41 Å [1 more As at 3.56 Å]", "Ti": "5 As (3 at 2.66 and 2 at 2.71 Å), 3 Pd (1 at 2.96 and 2 at 2.99 Å), 3 Ni at 2.99 Å, 2 Zr at 3.31 and 3.41 Å and 2 Hf at 3.34 Å", "Ni1": "4 As (2 at 2.33, 1 at 2.39 and 1 at 2.47 Å), 2 Ni at 2.77 Å, 2 Zr at 2.93 Å, 2 Ti at 2.99 Å and 1 Hf at 3.02 Å [NiAs₄ tetrahedron, angles 99 to 114°]", "Ni2": "4 As (1 at 2.33, 2 at 2.35 and 1 at 2.45 Å), 2 Ni at 2.77 Å, 1 Zr at 2.87 Å, 1 Ti at 2.99 Å and 2 Hf at 3.00 Å [NiAs₄ tetrahedron, angles 91 to 118°]", "Pd1": "4 As (1 at 2.53, 2 at 2.59 and 1 at 2.60 Å), 2 Pd at 2.80 Å, 1 Hf at 2.89 Å, 2 Zr at 2.94 Å and 2 Ti at 2.99 Å [PdAs₄ tetrahedron, angles 91 to 119°]", "Pd2": "4 As (1 at 2.53, 2 at 2.58 and 1 at 2.77 Å), 2 Pd at 2.80 Å, 2 Hf at 2.86 Å, 1 Ti at 2.96 Å and 1 Zr at 3.17 Å [PdAs₄ tetrahedron, angles 95 to 119°]", "As1": "3 Ni (2 at 2.35 and 1 at 2.47 Å), 1 Pd at 2.53 Å, 1 Hf at 2.70 Å, 2 Ti at 2.71 Å and 2 Zr at 2.81 Å", "As2": "1 Ni at 2.39 Å, 3 Pd (2 at 2.58 and 1 at 2.60 Å), 2 Ti at 2.66 Å and 2 Zr at 2.67 Å", "As3": "1 Ni at 2.33 Å, 3 Pd (2 at 2.59 and 1 at 2.77 Å), 1 Zr at 2.68 Å and 2 Hf at 2.83 Å", "As4": "3 Ni (2 at 2.33 and 1 at 2.45 Å), 1 Pd at 2.53 Å, 1 Ti at 2.66 Å and 2 Hf at 2.74 Å"}, "shortest_distances_of_other_pairs_Å": {"Hf–Hf": 3.82, "Zr–Zr": 3.82, "Ti–Ti": 3.82}, "lowest_mixture_of_other_formulas": [{"formula": "Ti3Ni4As4", "space_group": "Pm", "share_of_atoms": 0.333, "formation_energy_eV_per_atom": -0.76, "structure_is_from": "OQMD"}, {"formula": "Hf3Pd4As4", "space_group": "Pm", "share_of_atoms": 0.323, "formation_energy_eV_per_atom": -0.847, "structure_is_from": "OQMD"}, {"formula": "Zr2Ni3As3", "space_group": "Pnma", "share_of_atoms": 0.162, "formation_energy_eV_per_atom": -0.861, "structure_is_from": "OQMD"}, {"formula": "Zr3Pd4As4", "space_group": "Pm", "share_of_atoms": 0.153, "formation_energy_eV_per_atom": -0.934, "structure_is_from": "OQMD"}, {"formula": "ZrAs", "space_group": "P6_3/mmc", "share_of_atoms": 0.017, "formation_energy_eV_per_atom": -1.332, "structure_is_from": "the Materials Project"}, {"formula": "HfPd3", "space_group": "P6_3/mmc", "share_of_atoms": 0.011, "formation_energy_eV_per_atom": -0.881, "structure_is_from": "the Materials Project"}], "energy_above_that_mixture_meV_per_atom": 27}, "structure": {"cell": {"a": 6.398, "b": 3.816, "c": 7.461, "beta": 91.08}, "sites": [["Hf", "1a", 0, 0, 0], ["Zr", "1b", 0.4438, 0.5, 0.4982], ["Ti", "1b", 0.9388, 0.5, 0.636], ["Ni", "1a", 0.6125, 0, 0.7615], ["Ni", "1b", 0.3252, 0.5, 0.8673], ["Pd", "1a", 0.1235, 0, 0.3739], ["Pd", "1b", 0.8373, 0.5, 0.2467], ["As", "1a", 0.231, 0, 0.7016], ["As", "1a", 0.7307, 0, 0.4588], ["As", "1b", 0.2601, 0.5, 0.1731], ["As", "1b", 0.7028, 0.5, 0.925]], "relaxed_in": "r²SCAN", "before_relaxation": {"source": "a calculated one from the Open Quantum Materials Database", "space_group": "Pm", "cell": {"a": 6.397, "b": 3.845, "c": 7.524, "beta": 90.88}, "sites": [["Hf", "1a", 0, 0, 0], ["Zr", "1b", 0.4441, 0.5, 0.5011], ["Ti", "1b", 0.9386, 0.5, 0.6361], ["Ni", "1a", 0.615, 0, 0.7613], ["Ni", "1b", 0.3226, 0.5, 0.8691], ["Pd", "1a", 0.1238, 0, 0.3714], ["Pd", "1b", 0.833, 0.5, 0.2456], ["As", "1a", 0.2292, 0, 0.7003], ["As", "1a", 0.7316, 0, 0.4572], ["As", "1b", 0.2653, 0.5, 0.1751], ["As", "1b", 0.7024, 0.5, 0.9252]]}}, "notes_on_the_results": {"notes": ["Through its 5 As, Hf shares edges with 2 Hf, 2 Ti, 3 Ni and 3 Pd, and corners with 4 Zr, 5 Ni and 3 Pd. Through its 5 As, Zr shares edges with 2 Zr, 2 Ti, 3 Ni and 3 Pd, and corners with 4 Hf, 4 Ti, 3 Ni and 5 Pd. Through its 5 As, Ti shares edges with 2 Hf, 2 Zr, 2 Ti, 3 Ni and 3 Pd, and corners with 4 Zr, 5 Ni and 3 Pd. Through its 4 As, Ni1 shares edges with 1 Hf, 2 Zr, 2 Ti and 2 Ni, and corners with 3 Hf, 2 Ti, 2 Ni (Ni–As–Ni 110°) and 6 Pd. Through its 4 As, Ni2 shares edges with 2 Hf, 1 Zr, 1 Ti and 2 Ni, and corners with 2 Hf, 3 Zr, 3 Ti, 2 Ni (Ni–As–Ni 109°) and 6 Pd. Through its 4 As, Pd1 shares edges with 1 Hf, 2 Zr, 2 Ti and 2 Pd, and corners with 3 Hf, 2 Zr, 6 Ni and 2 Pd (Pd–As–Pd 95°). Through its 4 As, Pd2 shares edges with 2 Hf, 1 Zr, 1 Ti and 2 Pd, and corners with 3 Zr, 3 Ti, 6 Ni and 2 Pd (Pd–As–Pd 95°).", "No lower state came from starting with parallel or opposed spins.", "It has no gap, as the valence and conduction bands overlap, by at least 0.46 eV.", "With spin–orbit coupling it has no gap, as the valence and conduction bands overlap by at least 0.45 eV. Without it there is none, as they overlap by at least 0.46 eV. The two overlaps come from different k-points, so a change in them needn't all be the coupling's."]}, "run_times": {"relaxation_and_ground_state": ["The learned potential PET-OMat, first guess at the structure, which DFT may not use (11 atoms): 7 s on 4 vCPUs (AMD EPYC).", "r²SCAN single point, 4 runs (11 atoms): from 15 s (192 k-points, light settings) to 47 s (54 k-points, spin-polarised) on 4 vCPUs, summing to 95 s.", "r²SCAN single point, 8 runs: from 9 s (11 atoms, 192 k-points, spin-polarised, light settings) to 63 s (22 atoms, 90 k-points, spin-polarised, light settings) on 16 vCPUs, summing to 4.6 min.", "r²SCAN relaxation (11 atoms, 210 k-points, 7 steps): 26 s on 16 vCPUs (Intel Xeon).", "r²SCAN single point with band energies, 2 runs (11 atoms, 240 k-points): 50 s (bands at 1,147 k-points) and 85 s (bands at 347 k-points) on 16 vCPUs.", "r²SCAN single point with band energies, 2 runs (11 atoms, 240 k-points, bands at 15 k-points): 27 to 75 s each on 4 vCPUs.", "r²SCAN single point with density of states (11 atoms, 96 k-points, 768-point k-mesh for the density of states): 32 s on 16 vCPUs (AMD EPYC).", "r²SCAN+SOC single point with density of states (11 atoms, 96 k-points, 768-point k-mesh for the density of states): 52 s on 16 vCPUs (AMD EPYC).", "r²SCAN+SOC single point with band energies (11 atoms, 96 k-points, bands at 16 k-points): 17 s on 16 vCPUs (AMD EPYC).", "Together these used 2.6 vCPU-hours."]}}